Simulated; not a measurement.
{"formula": "Cr(SO4)F", "space_group": "C2/c", "property": "dielectric response", "method": {"name": "r²SCAN+U (U = 1 eV on Cr) finite displacements for the vibrations and the Born charges, by forces and Berry phases, and HSE06 perturbation theory for the electronic permittivity, at 0 K, in its magnetic order", "program": "dft", "known_error": "In our tests of this method on magnetic insulators in which HSE06 gave a value, most of them with a U, the electronic permittivity was typically 5% from the measured one (12 crystals, whose mean errors reached 10%), and the static one typically 7% (15, many measured at room temperature, whose mean errors reached 21%)."}, "notes": ["Perturbation theory here doesn't take r²SCAN with spin, so the electronic permittivity is HSE06's, on the same structure.", "The indices and the reflectance, at normal incidence, hold well below the gap and above the vibrations, and the polarisability is by Clausius and Mossotti's relation. A single permittivity is a mean over directions, and the single index and the reflectance follow from the mean electronic permittivity. The principal indices are listed lowest first, and the birefringence is their spread.", "Tensors have x along a and y in the plane of a and b, and a Born tensor is that of the atom at its site's listed position, with a row for each direction of the field. An element's sites are numbered in the structure's order.", "The listed frequencies are harmonic, at Γ and transverse, with each degenerate set given once. Stability away from Γ wasn't calculated.", "The remaining notes are on the crystal's structure and ground state.", "In our tests on oxides, the gap in r²SCAN with a U missed measured ones by 0.5 eV on average, and was about as often too wide as too narrow.", "r²SCAN+U can choose the wrong magnetic order, or give one to a crystal that really has none."], "caution": "The crystal's structure or ground state is in some doubt; see the notes after the results.", "structure": {"cell": {"a": 7.241, "b": 7.049, "c": 7.232, "beta": 119.74}, "sites": [["Cr", "4c", 0.25, 0.25, 0], ["S", "4e", 0, 0.1339, 0.25], ["O", "8f", 0.0982, 0.2609, 0.1619], ["O", "8f", 0.1642, 0.0163, 0.4221], ["F", "4e", 0, 0.6636, 0.25]], "relaxed_in": "r²SCAN+U (U = 1 eV on Cr)", "starting_structure": "a calculated one, made by putting other elements into a structure from the Materials Project or the Crystallography Open Database and relaxing it with the learned potential PET-OMat"}, "values": {"static_permittivity": 6.48, "electronic_permittivity": 2.98, "ionic_permittivity": 3.5, "refractive_index": 1.73, "principal_refractive_indices": [1.698, 1.709, 1.774], "birefringence": 0.077, "reflectance_below_the_gap": 0.071, "electronic_polarisability_Å3_per_formula_unit": 7.61, "static_permittivity_tensor": [[7.11, 0, -0.23], [0, 5.66, 0], [-0.23, 0, 6.67]], "electronic_permittivity_tensor": [[3.08, 0, -0.12], [0, 2.92, 0], [-0.12, 0, 2.95]], "born_charges_e": [{"site": "Cr", "mean": 3.74, "tensor": [[3.96, 0.5, -0.03], [0.98, 3.3, -0.05], [0.02, 0.39, 3.95]]}, {"site": "S", "mean": 4.5, "tensor": [[4.62, 0, -0.16], [0, 4.43, 0], [-0.32, 0, 4.46]]}, {"site": "O1", "mean": -1.81, "tensor": [[-2.61, -0.88, 0.99], [-0.8, -1.37, 0.41], [1.01, 0.45, -1.44]]}, {"site": "O2", "mean": -1.7, "tensor": [[-1.15, 0.58, -0.47], [0.58, -2.2, 0.97], [-0.42, 0.96, -1.74]]}, {"site": "F", "mean": -1.23, "tensor": [[-1.06, 0, -0.85], [0, -0.59, 0], [-0.87, 0, -2.04]]}], "infrared_active_frequencies_cm-1": [130, 163, 197, 233, 242, 268, 290, 328, 385, 412, 421, 454, 514, 525, 573, 648, 668, 1064, 1075, 1101, 1114], "permittivity_that_each_adds": [0.02, 0.02, 0.11, 0.24, 0.0, 0.26, 0.28, 0.43, 0.16, 0.12, 0.55, 0.0, 0.44, 0.09, 0.0, 0.02, 0.01, 0.06, 0.2, 0.32, 0.19], "other_optical_frequencies_cm-1": [99, 129, 144, 195, 250, 268, 284, 360, 405, 497, 565, 571, 649, 651, 1068, 1101, 1124, 1204], "highest_polar_longitudinal_frequency_cm-1": 1270}, "ground_state": {"method": "r²SCAN+U", "program": "dft", "energy_above_hull_meV_per_atom": 0, "magnetic_order": "antiferromagnetic"}, "notes_on_the_results": {"notes": ["Of the 3.50 that the ions add to the mean permittivity, 0.55 comes from the vibration at 421 cm⁻¹ (kinetic energy 59% O and 40% Cr), 0.44 from that at 514 cm⁻¹ (74% F and 25% Cr) and 0.43 from that at 328 cm⁻¹ (51% Cr and 46% O). The lowest vibration that adds 0.1 or more is at 197 cm⁻¹ (58% O, 25% F and 14% Cr), and adds 0.11. The polar vibrations' mean frequency, weighted by what each adds and taken over inverse squares, is 367 cm⁻¹. That leaves out those under 197 cm⁻¹, which together add only 0.03.", "The lowest optical vibration's kinetic energy is 75% O, 14% F and 11% S, and the highest one's 60% O and 40% S.", "The structure's symmetry forbids piezoelectricity.", "For comparison, the crystal was relaxed again and calculated wholly in PBEsol, with a U of 2.8 eV on Cr. Its volume there is 0.7% larger. Its gap on the k-mesh is then 2.62 eV. That gives a mean electronic permittivity of 3.48 and a static one of 7.12, with the lowest vibration at 94 cm⁻¹. That relaxation, and any run in PBEsol with phonons or Berry phases, count in this record's times, but not in its values.", "The remaining notes are on the crystal's structure and ground state.", "In rougher runs, whose k-points may differ, another magnetic order lies only 2.3 meV per Cr above the one that is given, and has a gap in r²SCAN+U that is about 0.4 eV narrower."]}, "run_times": {"this_property": ["r²SCAN+U finite-difference Γ-point phonons with their ground state (14 atoms, 72 k-points, spin-polarised): 2.4 min on 16 vCPUs (AMD EPYC).", "r²SCAN+U single point with Berry-phase polarisation, 22 runs (14 atoms, 5×5×5 k-mesh, spin-polarised): 9 to 47 s each on 16 vCPUs, summing to 5.0 min.", "HSE06 single point (14 atoms, 18 k-points, spin-polarised): 10 s on 16 vCPUs (AMD EPYC).", "HSE06 DFPT permittivity and Born charges with their ground state (14 atoms, 18 k-points, further k-points of its own for the field's response, spin-polarised): 4.4 min on 16 vCPUs (AMD EPYC).", "PBEsol+U single point (14 atoms, 72 k-points, spin-polarised): 17 s on 4 vCPUs (AMD EPYC).", "PBEsol+U single point (14 atoms, 243 k-points, spin-polarised): 15 s on 16 vCPUs (AMD EPYC).", "PBEsol+U relaxation (14 atoms, 72 k-points, spin-polarised, 6 steps): 13 s on 16 vCPUs (AMD EPYC).", "PBEsol+U single point with band energies, 2 runs (14 atoms, 243 k-points, spin-polarised): 10 s (bands at 59 k-points) and 20 s (bands at 187 k-points) on 16 vCPUs (AMD EPYC).", "PBEsol+U DFPT Γ-point phonons, permittivity and Born charges with their ground state (14 atoms, 96 k-points, further k-points of its own for the field's response, spin-polarised): 79 s on 16 vCPUs (AMD EPYC).", "Together these used 3.8 vCPU-hours."]}}